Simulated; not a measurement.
{"formula": "WO3", "space_group": "P-42_1m", "property": "relaxed structure and formation energy", "method": {"name": "r²SCAN", "program": "our DFT code", "known_error": "On oxides and halides in our tests, it missed measured formation enthalpies by 0.07 eV per atom and volumes by 1% on average. Its competing phases and elements may have used any of our builds. Put on one zero, their energies agreed within 0.13 meV per atom in nine of ten, but about one magnetic run in fifty ended in another state."}, "notes": ["The values with spin–orbit coupling rest on a further run, with no atom moved. All the others leave it out. In our tests on six compounds, our DFT code and VASP differed by 0.01 eV per atom on average in the coupling's effect on the formation energy.", "The hull is built from a list of measured and predicted phases of these elements, in the same method. Most of those were relaxed by a learned potential and then loosely by DFT, which in a few left the potential's cell as it was.", "In our tests the cohesive energies of 22 transition metals missed by 0.4 eV per atom on average, and a compound carries its elements' errors in proportion.", "A label such as W1 counts that element's sites, in the structure's order.", "A crystal with this formula and space group has been made, but this one began from another, predicted structure, and needn't have the same arrangement of atoms.", "The formation energy is relative to bcc W and O₂ molecules.", "The gap in r²SCAN is typically 20 to 30% too narrow, by our tests.", "With spin–orbit coupling a gap in r²SCAN is usually too narrow, so it needn't be nearer the real one than the gap without."], "caution": "Some of these results are doubtful; see the notes after them.", "values": {"formation_energy_eV_per_atom": -2.303, "energy_above_hull_meV_per_atom": 10, "cohesive_energy_eV_per_atom": 6.43, "band_gap_eV": 2.46, "gap_is_direct": false, "least_direct_gap_eV": 2.48, "density_g_per_cm3": 6.73, "volume_Å3_per_atom": 14.31, "magnetic_order": "none", "formation_energy_with_spin_orbit_eV_per_atom": -2.288, "band_gap_with_spin_orbit_eV": 2.31, "least_direct_gap_with_spin_orbit_eV": 2.41, "dimensions_of_bonding": 3, "is_polar": false, "nearest_neighbours_Å": {"W–O": 1.74}, "neighbours": {"W1 and W2": "6 O (5 at 1.74 to 1.93 and 1 at 2.23 Å) [WO₆ octahedron, uneven bonds, angles 81 to 99°]", "O1 and O5": "2 W (1 at 1.74 and 1 at 2.23 Å) (180° apart)", "O2 and O3": "2 W at 1.89 to 1.91 Å (149 to 153° apart)", "O4": "2 W at 1.86 and 1.93 Å (178° apart)"}, "shortest_distances_of_other_pairs_Å": {"W–W": 3.67}, "lowest_mixture_of_other_formulas": [{"formula": "W25O73", "space_group": "P2/c", "share_of_atoms": 0.98, "formation_energy_eV_per_atom": -2.31, "structure_is_from": "the Materials Project"}, {"formula": "O2", "space_group": "C2/m", "share_of_atoms": 0.02, "formation_energy_eV_per_atom": -0.028, "structure_is_from": "the Materials Project"}], "energy_above_that_mixture_meV_per_atom": -39}, "measured": ["Measured on WO3 (phase not stated): band gap 2.7 eV (indirect, approximate).", "Measured on WO3 (P21/c): band gap 2.75 eV (crystalline).", "Measured on WO3 (phase not stated): band gap 2.8 eV (orthorhombic).", "Measured on WO3 (P21/c): cohesive energy 2439.8 kJ/mol (atomisation enthalpy at 298 K).", "Measured on WO3 (P21/c): cohesive energy 2439.8 kJ/mol (standard enthalpy of atomisation at 298 K).", "Measured on WO3 (P21/c): density 7.16 g/cm³ (specific gravity).", "Measured on WO3 (P21/c): density 7.16 g/cm³.", "Measured on WO3 (P21/c): density 7.27 g/cm³ (X-ray density).", "Measured on WO3 (monoclinic, P21/c): formation enthalpy -842.7 kJ/mol, or -2.184 eV/atom (298 K).", "Measured on WO3 (P21/c): formation enthalpy -199 kcal/mol.", "Measured on WO3 (yellow, P21/c): formation enthalpy -840 kJ/mol (298 K).", "Measured on WO3 (P21/c): smallest direct gap 3.5 eV (direct optical gap, photoelectrochemical).", "Measured on WO3 (P21/c): volume 13.22 Å³/atom (diffraction).", "Measured on WO3 (P21/c): volume 13.24 Å³/atom (diffraction)."], "structure": {"cell": {"a": 12.007, "c": 3.97}, "sites": [["W", "2c", 0, 0.5, 0.0831], ["W", "8f", 0.0767, 0.207, 0.9293], ["O", "2c", 0, 0.5, 0.5208], ["O", "4e", 0.2879, 0.7879, 0.0163], ["O", "8f", 0.0031, 0.3446, 0.0073], ["O", "8f", 0.0689, 0.8579, 0.9958], ["O", "8f", 0.0761, 0.2069, 0.491]], "relaxed_in": "r²SCAN", "before_relaxation": {"source": "a calculated one from the Alexandria database", "space_group": "P-42_1m", "cell": {"a": 12.335, "c": 3.9}, "sites": [["W", "2c", 0, 0.5, 0.0456], ["W", "8f", 0.077, 0.207, 0.9655], ["O", "2c", 0, 0.5, 0.5152], ["O", "4e", 0.2875, 0.7875, 0.0075], ["O", "8f", 0.0032, 0.3445, 0.0043], ["O", "8f", 0.0675, 0.8574, 0.9976], ["O", "8f", 0.0775, 0.2065, 0.4928]]}}, "notes_on_the_results": {"notes": ["DFT reaches this structure both by itself and after a learned potential has taken the relaxation's first steps. No distortion of lower symmetry was looked for, except any that an order of spins or orbitals brings, so the crystal may be unstable against one.", "Through its 6 O, each W shares corners with 6 W (W–O–W 149 to 180°).", "The strongest bonds, judged by their lengths, form a three-dimensional network, which would be layers without the W–O bonds of 2.23 Å or more.", "The crystal lies 10 meV per atom above another structure of this formula, a measured one (COD 2106293) in space group P-1. That structure has a formation energy of −2.313 eV per atom and 13.4 Å³ per atom, and is listed with 32 atoms in its primitive cell. On its own mesh of k-points, that structure's gap is 2.1 eV in r²SCAN.", "No moments survive from a start with parallel spins.", "The band gap is indirect, from Z to Γ. The least direct gap lies at Z.", "Its band edges weren't searched for again with spin–orbit coupling, so its gap with that may be too wide."]}, "run_times": {"relaxation_and_ground_state": ["The learned potential PET-MAD, first guess at the structure, which DFT may not use (40 atoms): 19 s on 4 vCPUs (AMD EPYC).", "Our DFT code, r²SCAN single point, 3 runs (40 atoms): from 34 s (12 k-points) to 70 s (16 k-points, spin-polarised) on 4 vCPUs (AMD EPYC), summing to 2.8 min.", "Our DFT code, r²SCAN single point (40 atoms, 90 k-points): 28 s on 16 vCPUs (AMD EPYC).", "Our DFT code, r²SCAN relaxation, 2 runs (40 atoms): 21 s (12 k-points, 7 steps) and 24 s (16 k-points, 6 steps) on 16 vCPUs (AMD EPYC).", "Our DFT code, r²SCAN single point with band energies, 2 runs (40 atoms, 16 k-points): 28 s (bands at 16 k-points) and 42 s (bands at 39 k-points) on 16 vCPUs (AMD EPYC).", "Our DFT code, r²SCAN+SOC single point with band energies (40 atoms, 12 k-points, bands at 11 k-points): 54 s on 16 vCPUs (AMD EPYC).", "Together these used 65 vCPU-minutes."]}}